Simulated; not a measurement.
{"formula": "Fe3Ni12Rh", "space_group": "P4/mmm", "property": "plasma frequency and Fermi velocity", "method": {"name": "r²SCAN", "program": "The DFT code and BoltzTraP2 26.3.1", "known_error": "In our tests on 28 metals, its plasma frequencies missed the measured ones by 13% in the median and were mostly too high, most of all in the magnets Fe and FeSn, at 1.7 and 2.6 times the measured."}, "notes": ["BoltzTraP2 interpolated the bands from 1890 irreducible k-points. The sums over the Fermi surface are at 300 K, without spin–orbit coupling. The plasma frequency is Drude's, unscreened. All electrons are taken to have one mean free path λ, which isn't calculated. Correlations that make electrons heavier are left out.", "These are the figures of the magnetic order that is given, and can change much with that order.", "The remaining notes are on the crystal's structure and ground state.", "r²SCAN puts the magnetic metals Cr, Fe and Co too low in energy beside many of their compounds, so one that has been made can seem unstable, most of all where that element is among its competing phases.", "r²SCAN can give a metal moments that are too large, or that the real one lacks, and can choose the wrong order."], "caution": "The crystal's structure or ground state is in some doubt; see the notes after the results.", "structure": {"cell": {"a": 3.534, "c": 14.137}, "sites": [["Fe", "1a", 0, 0, 0], ["Fe", "2g", 0, 0, 0.2471], ["Ni", "1c", 0.5, 0.5, 0], ["Ni", "1d", 0.5, 0.5, 0.5], ["Ni", "2h", 0.5, 0.5, 0.2473], ["Ni", "4i", 0, 0.5, 0.1236], ["Ni", "4i", 0, 0.5, 0.3704], ["Rh", "1b", 0, 0, 0.5]], "relaxed_in": "r²SCAN", "starting_structure": "a calculated one from the Alexandria database"}, "values": {"plasma_frequency_eV": 5.62, "rms_fermi_velocity_1e5_m_per_s": 4.07, "resistivity_times_mean_free_path_1e-16_ohm_m2": 9.16, "lowest_plasma_frequency_eV": 5.36, "highest_plasma_frequency_eV": 5.74, "resistivity_times_mean_free_path_along_best_axis_1e-16_ohm_m2": 8.31, "resistivity_times_mean_free_path_along_worst_axis_1e-16_ohm_m2": 11.5, "spin_polarisation_of_current_percent": 68}, "ground_state": {"method": "r²SCAN", "program": "dft", "energy_above_hull_meV_per_atom": 15, "magnetic_order": "ferromagnetic"}, "notes_on_the_results": {"notes": ["The plasma frequency is 5.74 eV in the ab plane and 5.36 along c, with a root mean square of 5.62.", "The resistivity times λ is 8.31 × 10⁻¹⁶ Ω m² in the ab plane and 11.5 along c, with a harmonic mean of 9.16.", "The mean plasma frequency is 5.14 eV for the majority spin and 2.26 eV for the minority spin, which add in squares. In these sums the two spins have 0.15 and 0.65 states per eV and atom, with root-mean-square velocities of 8.64 and 1.82 × 10⁵ m/s. With one relaxation time, the current's spin polarisation is 68%, in favour of the majority spin.", "The remaining notes are on the crystal's structure and ground state.", "The ground state leaves out spin–orbit coupling, which is strong on Rh, and can change or remove the moments, and with them the order and any gap."]}, "run_times": {"this_property": ["r²SCAN single point with band energies, 25 runs (16 atoms, 1,176 k-points, spin-polarised): from 45 s (bands at 210 k-points) to 1.9 min (bands at 160 k-points) on 16 vCPUs, summing to 28 min.", "BoltzTraP2, band interpolation and Boltzmann transport, 5 runs (16 atoms, 35 bands): from 48 s (57 irreducible k-points) to 1.9 min (1,890 irreducible k-points) on 4 vCPUs (AMD EPYC), summing to 5.9 min.", "Together these used 7.9 vCPU-hours."]}}